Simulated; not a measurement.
{"formula": "K3Ag3Sb2", "space_group": "R-3m", "property": "band gap", "method": {"name": "HSE06, without phonons or spin–orbit coupling, but for the values that name the coupling", "program": "dft", "known_error": "In our tests on 80 compounds of Cu or Ag, HSE06 missed the measured gap by 0.35 eV on average, and was usually too narrow."}, "notes": ["The change that spin–orbit coupling makes to the gap is from HSE06 made self-consistent with it.", "Coordinates of k are in the reciprocal axes of the conventional cell."], "values": {"band_gap_eV": 1.66, "gap_type": "direct", "valence_top_at": "zone-boundary point k = (0, 0, 1.5)", "conduction_bottom_at": "zone-boundary point k = (0, 0, 1.5)", "least_direct_gap_eV": 1.66, "band_gap_with_spin_orbit_eV": 1.51, "least_direct_gap_with_spin_orbit_eV": 1.51}, "structure": {"cell": {"a": 6.077, "c": 22.589}, "sites": [["K", "3a", 0, 0, 0], ["K", "6c", 0, 0, 0.4135], ["Ag", "9d", 0.5, 0, 0.5], ["Sb", "6c", 0, 0, 0.2585]], "relaxed_in": "r²SCAN+rVV10", "starting_structure": "a calculated one, made by putting other elements into a structure from the Materials Project or the Crystallography Open Database and relaxing it with the learned potential PET-OMat"}, "ground_state": {"method": "r²SCAN+rVV10", "program": "dft", "energy_above_hull_meV_per_atom": 0, "band_gap_eV": 1.35, "band_gap_with_spin_orbit_eV": 1.23, "magnetic_order": "none"}, "run_times": {"this_property": ["HSE06 single point with band energies, 2 runs (8 atoms): 6 s (25 k-points, bands at 1 k-point) and 20 s (108 k-points, bands at 3 k-points) on 16 vCPUs (AMD EPYC).", "HSE06+SOC single point with band energies (8 atoms, 25 k-points, bands at 1 k-point): 86 s on 16 vCPUs (Intel Xeon).", "Together these used 30 vCPU-minutes."]}}